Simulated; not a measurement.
{"material": "HfC on InP(110)", "family": "semiconductors under one contact", "design": {"semiconductor": "InP", "face": "(110)", "contact": "HfC"}, "name": "HfC on InP(110)", "semiconductor": "InP", "semiconductor_face": "(110)", "contact": "HfC", "contact_structure": "rock salt", "contact_space_group": "Fm-3m", "spin": "none, so any magnetic order is left out", "terminating_element": null, "segregated_element": null, "method": "Periodic cells of alternating semiconductor and contact, each with two interfaces and its own orientation of the contact, which takes the strain. The learned potential PET-MAD chose each cell's endings and arrangement. Our DFT code then relaxed all but the semiconductor's middle in r²SCAN (PAW, 480 eV). A barrier joins r²SCAN's Fermi level to the bulk's HSE06 band edges through the electrostatic potential in that middle, with spin–orbit coupling in the valence edge. It and the interface energy are means of the cell's two interfaces. The interface energy is against the bulk semiconductor and the strained contact, whose strain energy is the learned potential's, at the chemical potentials given, which are in the middle of any range that is left free, and against the pure element for any added atoms. That with no reservoir has each cell at the potentials that favour it least, of those that the two crystals allow. A relaxation has settled once its forces are under 0.12 eV/Å and the next step promises under 0.03 eV, or once they are under 0.35 eV/Å and two steps have gained under 0.03 eV.", "check_against_measurements": {"summary": "The calculated electron barriers were compared with 84 published values, for cleanly laid metals and a few silicides on 16 semiconductors, and their difference between two semiconductors under one contact was 0.42 eV off (root mean square), or 0.38 eV without two partly finished cases. Diamond, SiC, GaN and ZnO were then set aside, as their barriers had been 0.6 to 1.2 eV off in separate checks of changing the contact, and on the other eleven it was 0.30 eV off, against 0.58 eV for predicting none, with barriers that were 0.16 eV too low on average, and nearly 0.4 eV on ZnS, ZnTe and CdTe. The difference between two contacts on one III–V crystal was worse than predicting none, and so was that between two nitrides or other such compounds on Si or Ge. On Ge, counting a later comparison, six of the seven contacts that were calculated under 0.35 eV measure 0.49 to 0.60. The ordered alloys, InAs, GaSb, AlSb, AlP, BP, BAs, BeTe, CdSe, the polar faces of CdS, compound contacts on any of these but Si and Ge, hole barriers, interface energies and the effect of changing the face are unchecked.", "properties": {"electron barrier": {"bar": "missed, with an error in a change of 0.42 eV, against a bar of 0.40 and 1.50 for predicting no change, once two partly finished cases are counted", "least_change_taken_as_resolved": "0.45 eV"}}, "failed": {"a barrier's change between two contacts on one III–V crystal": "an error in a change of 0.22 eV, against a bar of 0.40 and 0.17 for predicting no change", "a barrier's change between two nitrides or other such compounds on Si or Ge": "an error in a change of 0.36 eV, against a bar of 0.40 and 0.26 for predicting no change"}}, "notes": ["every interface is clean and at 0 K; the search lets the outer 3 to 4 Å of each crystal mix, which for a reactive metal can take up most or all of the contact, as that may be only 11 Å thick", "the search is short and can miss the lowest arrangement, and the barriers have no image lowering or band bending", "the k-mesh is shifted to leave out the zone's centre, so states at a band's very edge aren't sampled; a negative barrier means that the Fermi level lies in the band, and its size is rough", "VASP supplied the band edges' small steps from the k-mesh to the true extrema, and the spin–orbit shift"], "caution": "Some of these results are doubtful; see the notes after them.", "electron_barrier_eV": 0.21, "hole_barrier_eV": 1.13, "hse06_band_gap_eV": 1.34, "interface_energy_J_per_m2": 0.55, "interface_energy_with_no_reservoir_J_per_m2": 1.72, "values_are": "means over the cells", "cells_without_a_result": 0, "barrier_standard_error_eV": 0.09, "barrier_standard_error_is": "from these cells' scatter", "chemical_potentials_against_the_elements_eV": {"In": -0.38, "P": -0.38, "Hf": -1.14, "C": -1.14}, "cells": [{"contact_face": "(111)", "contact_strains_percent": [3.9, 1.8], "area_angstrom2": 98.6, "formula": "C50Hf61In46P49", "electron_barrier_eV": 0.04, "hole_barrier_eV": 1.3, "interface_energy_J_per_m2": 0.44, "k_mesh": [4, 2, 1], "largest_force_eV_per_angstrom": 0.1, "relaxation_settled": true, "thickest_mixed_layer_angstrom": 1.3, "contact_atoms": 111, "contact_atoms_over_3.6_angstrom_from_the_semiconductors": 74, "structure_from_the_learned_potential": {"lattice_angstrom": [[0.0, 5.904, 0.0], [-16.698, 0.0, 0.0], [-2.879, 2.608, 39.381]], "species": ["Hf", "Hf", "Hf", "Hf", "Hf", "Hf", "Hf", "Hf", "Hf", "Hf", "C", "C", "C", "C", "C", "C", "C", "C", "C", "C", "Hf", "Hf", "Hf", "Hf", "Hf", "Hf", "Hf", "Hf", "Hf", "Hf", "P", "P", "P", "P", "P", "P", "P", "In", "In", "In", "In", "P", "In", "In", "In", "P", "P", "In", "P", "In", "In", "In", "In", "P", "P", "P", "P", "In", "In", "In", "In", "P", "P", "P", "P", "In", "In", "In", "In", "P", "P", "P", "P", "In", "In", "In", "In", "P", "P", "P", "P", "In", "In", "In", "In", "P", "P", "P", "P", "In", "In", "In", "In", "P", "P", "P", "P", "In", "P", "In", "P", "P", "In", "In", "P", "In", "P", "P", "In", "In", "P", "P", "In", "In", "In", "Hf", "In", "In", "In", "In", "P", "P", "P", "P", "P", "P", "Hf", "Hf", "Hf", "Hf", "Hf", "Hf", "Hf", "Hf", "Hf", "Hf", "C", "C", "C", "C", "C", "C", "C", "C", "C", "C", "Hf", "Hf", "Hf", "Hf", "Hf", "Hf", "Hf", "Hf", "Hf", "Hf", "C", "C", "C", "C", "C", "C", "C", "C", "C", "C", "Hf", "Hf", "Hf", "Hf", "Hf", "Hf", "Hf", "Hf", "Hf", "Hf", "C", "C", "C", "C", "C", "C", "C", "C", "C", "C", "Hf", "Hf", "Hf", "Hf", "Hf", "Hf", "Hf", "Hf", "Hf", "Hf", "C", "C", "C", "C", "C", "C", "C", "C", "C", "C"], "cartesian_positions_angstrom": [[-12.926, 2.206, -14.548], [-11.24, 5.154, -14.536], [-14.606, 5.192, -14.538], [-16.276, 2.23, -14.487], [-9.552, 2.202, -14.465], [-1.247, 5.153, -14.454], [-7.887, 5.152, -14.401], [-2.924, 2.21, -14.375], [-4.594, 5.157, -14.353], [-6.24, 2.217, -14.342], [-12.916, 0.27, -13.159], [-11.241, 3.172, -13.131], [-14.598, 3.193, -13.134], [-16.244, 0.264, -13.092], [-9.576, 0.213, -13.052], [-1.24, 3.192, -13.021], [-2.928, 0.238, -12.967], [-7.932, 3.155, -12.922], [-6.248, 0.208, -12.883], [-4.588, 3.174, -12.872], [-12.976, 4.182, -12.066], [-11.29, 1.222, -12.037], [-9.624, 4.209, -11.935], [-14.59, 1.234, -11.93], [-1.162, 1.177, -11.89], [-16.213, 4.204, -11.887], [-2.883, 4.252, -11.798], [-7.927, 1.148, -11.762], [-4.609, 1.175, -11.689], [-6.26, 4.123, -11.581], [-16.423, 2.323, -10.175], [-14.407, 5.203, -10.178], [-12.43, 2.463, -10.149], [-1.104, 5.141, -9.988], [-4.498, 5.115, -9.93], [-8.265, 5.068, -9.91], [-6.382, 2.09, -9.86], [-11.658, 5.039, -9.67], [-9.616, 2.393, -9.528], [-2.385, 2.565, -9.464], [-14.416, 1.703, -8.922], [-6.267, 1.595, -7.637], [-0.272, 5.73, -7.482], [-4.304, 5.84, -7.446], [-8.199, 5.818, -7.388], [-2.237, 1.466, -7.229], [-10.188, 1.52, -7.221], [-12.249, 5.885, -7.185], [-14.648, 0.918, -6.679], [-10.436, 2.952, -5.218], [-6.262, 2.952, -5.218], [-2.087, 2.952, -5.218], [-14.611, 2.952, -5.218], [-12.524, 4.428, -5.218], [-8.349, 4.428, -5.218], [-4.174, 4.428, -5.218], [0.0, 4.428, -5.218], [-8.349, 0.0, -3.131], [-4.174, 0.0, -3.131], [0.0, 0.0, -3.131], [-12.524, 0.0, -3.131], [-10.436, 1.476, -3.131], [-6.262, 1.476, -3.131], [-2.087, 1.476, -3.131], [-14.611, 1.476, -3.131], [-6.262, 2.952, -1.044], [-2.087, 2.952, -1.044], [-14.611, 2.952, -1.044], [-10.436, 2.952, -1.044], [-8.349, 4.428, -1.044], [-4.174, 4.428, -1.044], [0.0, 4.428, -1.044], [-12.524, 4.428, -1.044], [-4.174, 0.0, 1.044], [0.0, 0.0, 1.044], [-12.524, 0.0, 1.044], [-8.349, 0.0, 1.044], [-6.262, 1.476, 1.044], [-2.087, 1.476, 1.044], [-14.611, 1.476, 1.044], [-10.436, 1.476, 1.044], [-2.087, 2.952, 3.131], [-14.611, 2.952, 3.131], [-10.436, 2.952, 3.131], [-6.262, 2.952, 3.131], [-4.174, 4.428, 3.131], [0.0, 4.428, 3.131], [-12.524, 4.428, 3.131], [-8.349, 4.428, 3.131], [0.0, 0.0, 5.218], [-12.524, 0.0, 5.218], [-8.349, 0.0, 5.218], [-4.174, 0.0, 5.218], [-2.087, 1.476, 5.218], [-14.611, 1.476, 5.218], [-10.436, 1.476, 5.218], [-6.262, 1.476, 5.218], [-2.008, 3.102, 7.119], [-4.2, 4.376, 7.193], [-6.349, 2.978, 7.224], [-8.43, 4.413, 7.319], [-16.603, 4.466, 7.349], [-14.528, 2.907, 7.381], [-10.508, 2.893, 7.382], [-12.517, 4.466, 7.46], [-4.227, 0.015, 9.182], [-6.37, 1.346, 9.175], [-2.08, 1.604, 9.198], [-8.465, 5.738, 9.501], [-16.577, 5.813, 9.511], [-10.487, 1.448, 9.564], [-14.536, 1.448, 9.564], [-12.504, 5.747, 9.768], [-3.192, 3.659, 10.614], [-6.104, 2.792, 11.201], [-2.25, 0.725, 11.557], [-10.676, 2.186, 12.039], [-14.284, 2.111, 12.053], [-8.761, 4.814, 12.117], [-16.052, 4.757, 12.117], [-12.449, 4.978, 12.498], [-4.137, 1.829, 12.701], [-5.952, 4.848, 12.717], [-7.88, 1.725, 12.708], [-0.501, 1.896, 12.737], [-2.265, 4.594, 12.861], [-4.126, 5.739, 14.461], [-12.458, 2.93, 14.456], [-10.806, 5.807, 14.476], [-14.103, 5.804, 14.474], [-5.806, 2.842, 14.5], [-2.429, 2.777, 14.554], [-7.431, 5.819, 14.591], [-0.783, 5.836, 14.593], [-9.1, 2.865, 14.61], [-15.824, 2.851, 14.609], [-12.457, 0.919, 15.592], [-14.1, 3.878, 15.622], [-10.825, 3.884, 15.629], [-4.134, 3.793, 15.689], [-5.784, 0.868, 15.698], [-9.159, 0.9, 15.695], [-15.757, 0.898, 15.689], [-2.453, 0.832, 15.714], [-7.47, 3.828, 15.722], [-0.754, 3.823, 15.727], [-12.455, 4.829, 17.078], [-4.126, 1.83, 17.102], [-14.108, 1.867, 17.086], [-10.803, 1.867, 17.095], [-2.452, 4.792, 17.111], [-5.782, 4.795, 17.12], [-15.787, 4.835, 17.108], [-9.131, 4.84, 17.123], [-7.455, 1.869, 17.141], [-0.77, 1.864, 17.142], [-12.454, 2.867, 18.34], [-10.795, 5.815, 18.355], [-15.784, 2.853, 18.353], [-14.114, 5.814, 18.344], [-2.45, 2.836, 18.369], [-0.77, 5.797, 18.362], [-5.794, 2.839, 18.381], [-4.124, 5.786, 18.372], [-9.133, 2.854, 18.368], [-7.463, 5.798, 18.377], [-15.789, 0.886, 19.697], [-14.117, 3.836, 19.691], [-2.453, 0.873, 19.709], [-0.772, 3.835, 19.702], [-5.795, 0.874, 19.729], [-4.126, 3.82, 19.716], [-9.123, 0.888, 19.732], [-7.462, 3.834, 19.735], [-12.448, 0.885, 19.704], [-10.784, 3.836, 19.714], [-14.116, 1.868, 20.995], [-12.444, 4.819, 21.009], [-0.777, 1.867, 20.994], [-15.794, 4.82, 20.99], [-4.132, 1.859, 21.024], [-2.458, 4.814, 21.007], [-7.462, 1.86, 21.047], [-5.8, 4.81, 21.04], [-10.779, 1.865, 21.027], [-9.12, 4.814, 21.042], [-0.779, 5.809, 22.288], [-15.792, 2.851, 22.277], [-4.138, 5.797, 22.331], [-2.464, 2.856, 22.304], [-7.459, 5.8, 22.375], [-5.803, 2.85, 22.36], [-10.774, 5.801, 22.346], [-9.116, 2.855, 22.369], [-14.112, 5.796, 22.291], [-12.437, 2.849, 22.316], [-15.797, 0.887, 23.612], [-14.109, 3.831, 23.624], [-2.464, 0.887, 23.643], [-0.785, 3.84, 23.612], [-5.806, 0.876, 23.716], [-4.14, 3.83, 23.681], [-9.116, 0.863, 23.739], [-7.467, 3.823, 23.742], [-12.433, 0.875, 23.663], [-10.767, 3.82, 23.709]]}, "structure_relaxed_in_r2scan": {"lattice_angstrom": [[0.0, 5.904, 0.0], [-16.698, 0.0, 0.0], [-2.876, 2.601, 39.394]], "species": ["Hf", "Hf", "Hf", "Hf", "Hf", "Hf", "Hf", "Hf", "Hf", "Hf", "C", "C", "C", "C", "C", "C", "C", "C", "C", "C", "Hf", "Hf", "Hf", "Hf", "Hf", "Hf", "Hf", "Hf", "Hf", "Hf", "P", "P", "P", "P", "P", "P", "P", "In", "In", "In", "In", "P", "In", "In", "In", "P", "P", "In", "P", "In", "In", "In", "In", "P", "P", "P", "P", "In", "In", "In", "In", "P", "P", "P", "P", "In", "In", "In", "In", "P", "P", "P", "P", "In", "In", "In", "In", "P", "P", "P", "P", "In", "In", "In", "In", "P", "P", "P", "P", "In", "In", "In", "In", "P", "P", "P", "P", "In", "P", "In", "P", "P", "In", "In", "P", "In", "P", "P", "In", "In", "P", "P", "In", "In", "In", "Hf", "In", "In", "In", "In", "P", "P", "P", "P", "P", "P", "Hf", "Hf", "Hf", "Hf", "Hf", "Hf", "Hf", "Hf", "Hf", "Hf", "C", "C", "C", "C", "C", "C", "C", "C", "C", "C", "Hf", "Hf", "Hf", "Hf", "Hf", "Hf", "Hf", "Hf", "Hf", "Hf", "C", "C", "C", "C", "C", "C", "C", "C", "C", "C", "Hf", "Hf", "Hf", "Hf", "Hf", "Hf", "Hf", "Hf", "Hf", "Hf", "C", "C", "C", "C", "C", "C", "C", "C", "C", "C", "Hf", "Hf", "Hf", "Hf", "Hf", "Hf", "Hf", "Hf", "Hf", "Hf", "C", "C", "C", "C", "C", "C", "C", "C", "C", "C"], "cartesian_positions_angstrom": [[-12.934, 2.208, -14.551], [-11.253, 5.158, -14.539], [-14.617, 5.18, -14.544], [-16.284, 2.217, -14.504], [-9.566, 2.212, -14.48], [-1.256, 5.157, -14.472], [-7.898, 5.151, -14.424], [-2.929, 2.215, -14.412], [-4.601, 5.155, -14.382], [-6.246, 2.211, -14.374], [-12.926, 0.266, -13.141], [-11.255, 3.174, -13.115], [-14.61, 3.195, -13.116], [-16.258, 0.272, -13.091], [-9.57, 0.217, -13.039], [-1.242, 3.197, -13.03], [-2.929, 0.234, -12.97], [-7.936, 3.173, -12.935], [-6.252, 0.217, -12.904], [-4.597, 3.186, -12.894], [-12.985, 4.175, -12.046], [-11.292, 1.227, -12.021], [-9.617, 4.206, -11.91], [-14.604, 1.225, -11.928], [-1.177, 1.194, -11.901], [-16.248, 4.189, -11.914], [-2.899, 4.248, -11.797], [-7.936, 1.164, -11.78], [-4.614, 1.186, -11.729], [-6.259, 4.12, -11.636], [-16.422, 2.355, -10.174], [-14.475, 5.177, -10.133], [-12.424, 2.438, -10.11], [-1.153, 5.198, -9.984], [-4.509, 5.133, -9.929], [-8.278, 5.106, -9.905], [-6.34, 2.093, -9.852], [-11.704, 5.075, -9.668], [-9.619, 2.337, -9.525], [-2.466, 2.492, -9.48], [-14.451, 1.718, -8.917], [-6.257, 1.611, -7.638], [-0.247, 5.722, -7.498], [-4.302, 5.841, -7.446], [-8.179, 5.822, -7.379], [-2.217, 1.442, -7.217], [-10.185, 1.511, -7.208], [-12.257, 5.889, -7.187], [-14.651, 0.92, -6.668], [-10.436, 2.952, -5.218], [-6.262, 2.952, -5.218], [-2.087, 2.952, -5.218], [-14.611, 2.952, -5.218], [-12.524, 4.428, -5.218], [-8.349, 4.428, -5.218], [-4.174, 4.428, -5.218], [0.0, 4.428, -5.218], [-8.349, 0.0, -3.131], [-4.174, 0.0, -3.131], [0.0, 0.0, -3.131], [-12.524, 0.0, -3.131], [-10.436, 1.476, -3.131], [-6.262, 1.476, -3.131], [-2.087, 1.476, -3.131], [-14.611, 1.476, -3.131], [-6.262, 2.952, -1.044], [-2.087, 2.952, -1.044], [-14.611, 2.952, -1.044], [-10.436, 2.952, -1.044], [-8.349, 4.428, -1.044], [-4.174, 4.428, -1.044], [0.0, 4.428, -1.044], [-12.524, 4.428, -1.044], [-4.174, 0.0, 1.044], [0.0, 0.0, 1.044], [-12.524, 0.0, 1.044], [-8.349, 0.0, 1.044], [-6.262, 1.476, 1.044], [-2.087, 1.476, 1.044], [-14.611, 1.476, 1.044], [-10.436, 1.476, 1.044], [-2.087, 2.952, 3.131], [-14.611, 2.952, 3.131], [-10.436, 2.952, 3.131], [-6.262, 2.952, 3.131], [-4.174, 4.428, 3.131], [0.0, 4.428, 3.131], [-12.524, 4.428, 3.131], [-8.349, 4.428, 3.131], [0.0, 0.0, 5.218], [-12.524, 0.0, 5.218], [-8.349, 0.0, 5.218], [-4.174, 0.0, 5.218], [-2.087, 1.476, 5.218], [-14.611, 1.476, 5.218], [-10.436, 1.476, 5.218], [-6.262, 1.476, 5.218], [-2.015, 3.118, 7.124], [-4.202, 4.407, 7.201], [-6.347, 2.985, 7.251], [-8.432, 4.429, 7.316], [-16.596, 4.485, 7.327], [-14.547, 2.901, 7.392], [-10.49, 2.896, 7.384], [-12.52, 4.443, 7.41], [-4.116, 0.195, 9.098], [-6.363, 1.341, 9.177], [-2.081, 1.809, 9.284], [-8.467, 5.747, 9.527], [-16.642, 5.825, 9.528], [-10.484, 1.471, 9.566], [-14.562, 1.469, 9.579], [-12.518, 5.804, 9.633], [-3.301, 3.813, 10.538], [-5.982, 2.755, 11.21], [-2.248, 0.695, 11.574], [-10.902, 2.095, 12.047], [-14.102, 2.073, 12.062], [-8.729, 4.769, 12.122], [-15.995, 4.778, 12.119], [-12.448, 5.057, 12.457], [-4.123, 1.741, 12.764], [-5.946, 4.808, 12.737], [-7.907, 1.73, 12.665], [-0.473, 1.825, 12.751], [-2.287, 4.565, 12.85], [-4.125, 5.698, 14.509], [-12.46, 2.91, 14.47], [-10.808, 5.783, 14.496], [-14.116, 5.785, 14.504], [-5.798, 2.815, 14.51], [-2.438, 2.741, 14.554], [-7.438, 5.811, 14.596], [-0.794, 5.791, 14.607], [-9.116, 2.833, 14.594], [-15.812, 2.823, 14.602], [-12.46, 0.886, 15.617], [-14.097, 3.86, 15.641], [-10.83, 3.87, 15.646], [-4.136, 3.76, 15.7], [-5.798, 0.83, 15.707], [-9.155, 0.884, 15.696], [-15.778, 0.873, 15.703], [-2.447, 0.799, 15.723], [-7.486, 3.806, 15.726], [-0.75, 3.79, 15.732], [-12.459, 4.81, 17.106], [-4.129, 1.815, 17.125], [-14.114, 1.846, 17.11], [-10.806, 1.85, 17.118], [-2.459, 4.765, 17.133], [-5.789, 4.772, 17.133], [-15.796, 4.805, 17.132], [-9.133, 4.809, 17.14], [-7.457, 1.852, 17.152], [-0.776, 1.844, 17.148], [-12.459, 2.845, 18.348], [-10.796, 5.798, 18.365], [-15.792, 2.832, 18.369], [-14.123, 5.796, 18.356], [-2.456, 2.816, 18.378], [-0.774, 5.775, 18.374], [-5.798, 2.82, 18.385], [-4.128, 5.769, 18.38], [-9.135, 2.835, 18.382], [-7.471, 5.781, 18.389], [-15.797, 0.87, 19.704], [-14.124, 3.82, 19.704], [-2.46, 0.855, 19.718], [-0.778, 3.816, 19.711], [-5.799, 0.856, 19.738], [-4.132, 3.805, 19.728], [-9.126, 0.874, 19.735], [-7.465, 3.821, 19.743], [-12.455, 0.869, 19.717], [-10.789, 3.824, 19.726], [-14.12, 1.853, 21.011], [-12.449, 4.807, 21.024], [-0.783, 1.852, 21.012], [-15.798, 4.804, 21.008], [-4.135, 1.848, 21.035], [-2.459, 4.8, 21.021], [-7.469, 1.848, 21.059], [-5.803, 4.801, 21.048], [-10.787, 1.853, 21.042], [-9.127, 4.798, 21.053], [-0.784, 5.793, 22.288], [-15.8, 2.84, 22.282], [-4.142, 5.787, 22.329], [-2.466, 2.84, 22.302], [-7.464, 5.793, 22.367], [-5.807, 2.838, 22.355], [-10.781, 5.791, 22.344], [-9.122, 2.844, 22.361], [-14.121, 5.788, 22.294], [-12.446, 2.839, 22.319], [-15.799, 0.876, 23.633], [-14.118, 3.82, 23.646], [-2.465, 0.879, 23.66], [-0.789, 3.83, 23.639], [-5.807, 0.866, 23.721], [-4.144, 3.823, 23.694], [-9.121, 0.858, 23.751], [-7.47, 3.816, 23.75], [-12.441, 0.866, 23.682], [-10.776, 3.815, 23.724]]}}, {"contact_face": "(111)", "contact_strains_percent": [1.2, -5.1], "area_angstrom2": 98.6, "formula": "C55Hf68In46P50", "electron_barrier_eV": 0.27, "hole_barrier_eV": 1.07, "interface_energy_J_per_m2": 0.67, "rough_electron_barriers_at_the_semiconductors_upper_and_lower_faces_from_the_field_in_its_middle_eV": [0.14, 0.39], "depth_of_the_deepest_atom_whose_bonding_differs_from_the_bulks_angstrom": 4.0, "k_mesh": [4, 2, 1], "largest_force_eV_per_angstrom": 0.035, "relaxation_settled": true, "thickest_mixed_layer_angstrom": 1.2, "contact_atoms": 123, "contact_atoms_over_3.6_angstrom_from_the_semiconductors": 83, "structure_from_the_learned_potential": {"lattice_angstrom": [[8.349, 0.0, 0.0], [0.0, 11.807, 0.0], [-0.694, 1.047, 40.505]], "species": ["Hf", "Hf", "Hf", "Hf", "Hf", "Hf", "Hf", "Hf", "Hf", "Hf", "Hf", "C", "C", "C", "C", "C", "C", "C", "C", "C", "C", "C", "Hf", "Hf", "Hf", "Hf", "Hf", "Hf", "Hf", "Hf", "Hf", "Hf", "Hf", "P", "P", "P", "P", "P", "P", "P", "In", "Hf", "In", "In", "In", "In", "P", "P", "In", "P", "In", "In", "In", "P", "In", "In", "In", "In", "P", "P", "P", "P", "In", "In", "In", "In", "P", "P", "P", "P", "In", "In", "In", "In", "P", "P", "P", "P", "In", "In", "In", "In", "P", "P", "P", "P", "In", "In", "In", "In", "P", "P", "P", "P", "In", "In", "In", "In", "P", "P", "P", "P", "In", "P", "In", "P", "In", "P", "In", "P", "In", "P", "P", "In", "P", "In", "P", "In", "In", "Hf", "In", "In", "In", "In", "P", "P", "P", "P", "P", "P", "P", "Hf", "Hf", "Hf", "Hf", "Hf", "Hf", "Hf", "Hf", "Hf", "Hf", "Hf", "C", "C", "C", "C", "C", "C", "C", "C", "C", "C", "C", "Hf", "Hf", "Hf", "Hf", "Hf", "Hf", "Hf", "Hf", "Hf", "Hf", "Hf", "C", "C", "C", "C", "C", "C", "C", "C", "C", "C", "C", "Hf", "Hf", "Hf", "Hf", "Hf", "Hf", "Hf", "Hf", "Hf", "Hf", "Hf", "C", "C", "C", "C", "C", "C", "C", "C", "C", "C", "C", "Hf", "Hf", "Hf", "Hf", "Hf", "Hf", "Hf", "Hf", "Hf", "Hf", "Hf", "C", "C", "C", "C", "C", "C", "C", "C", "C", "C", "C"], "cartesian_positions_angstrom": [[4.254, 2.03, -15.277], [6.524, 11.69, -15.272], [5.026, 5.259, -15.261], [1.22, 0.973, -15.26], [2.728, 7.404, -15.259], [0.451, 9.554, -15.258], [3.504, 10.634, -15.26], [1.974, 4.184, -15.244], [7.31, 3.122, -15.242], [5.776, 8.492, -15.245], [8.05, 6.343, -15.23], [3.992, 8.841, -13.872], [4.754, 0.227, -13.874], [6.999, 9.914, -13.856], [5.532, 3.481, -13.847], [1.731, 10.981, -13.836], [7.806, 1.322, -13.831], [3.238, 5.618, -13.801], [6.292, 6.723, -13.802], [2.492, 2.396, -13.79], [0.214, 4.552, -13.764], [0.976, 7.785, -13.764], [6.004, 1.692, -12.695], [4.5, 7.046, -12.671], [3.729, 3.834, -12.666], [2.254, 9.213, -12.659], [8.275, 11.345, -12.654], [2.948, 0.602, -12.615], [1.404, 5.936, -12.559], [7.534, 8.148, -12.556], [6.774, 4.901, -12.551], [5.25, 10.298, -12.501], [0.704, 2.723, -12.47], [1.193, 0.695, -10.751], [7.025, 3.075, -10.739], [2.176, 4.248, -10.728], [3.861, 8.58, -10.728], [4.634, 0.666, -10.698], [7.877, 6.371, -10.684], [7.255, 9.955, -10.596], [4.784, 5.319, -10.127], [7.098, 0.652, -9.829], [1.27, 8.237, -9.852], [4.202, 2.678, -8.928], [0.571, 3.435, -8.864], [5.338, 9.429, -8.847], [6.253, 1.572, -7.439], [1.953, 7.408, -7.444], [0.198, 11.62, -7.44], [2.222, 1.588, -7.417], [8.258, 5.848, -7.419], [4.322, 11.638, -7.366], [4.142, 5.934, -7.359], [6.21, 7.471, -7.337], [2.087, 2.952, -5.218], [2.087, 8.855, -5.218], [6.262, 2.952, -5.218], [6.262, 8.855, -5.218], [0.0, 10.331, -5.218], [0.0, 4.428, -5.218], [4.174, 10.331, -5.218], [4.174, 4.428, -5.218], [4.174, 5.904, -3.131], [4.174, 0.0, -3.131], [0.0, 5.904, -3.131], [0.0, 0.0, -3.131], [2.087, 1.476, -3.131], [2.087, 7.38, -3.131], [6.262, 1.476, -3.131], [6.262, 7.38, -3.131], [6.262, 8.855, -1.044], [6.262, 2.952, -1.044], [2.087, 8.855, -1.044], [2.087, 2.952, -1.044], [4.174, 4.428, -1.044], [4.174, 10.331, -1.044], [0.0, 4.428, -1.044], [0.0, 10.331, -1.044], [0.0, 0.0, 1.044], [0.0, 5.904, 1.044], [4.174, 0.0, 1.044], [4.174, 5.904, 1.044], [6.262, 7.38, 1.044], [6.262, 1.476, 1.044], [2.087, 7.38, 1.044], [2.087, 1.476, 1.044], [2.087, 2.952, 3.131], [2.087, 8.855, 3.131], [6.262, 2.952, 3.131], [6.262, 8.855, 3.131], [0.0, 10.331, 3.131], [0.0, 4.428, 3.131], [4.174, 10.331, 3.131], [4.174, 4.428, 3.131], [4.174, 5.904, 5.218], [4.174, 0.0, 5.218], [0.0, 5.904, 5.218], [0.0, 0.0, 5.218], [2.087, 1.476, 5.218], [2.087, 7.38, 5.218], [6.262, 1.476, 5.218], [6.262, 7.38, 5.218], [6.27, 2.998, 7.225], [4.119, 4.388, 7.244], [6.271, 8.893, 7.252], [4.173, 10.324, 7.291], [2.076, 8.899, 7.32], [0.059, 4.415, 7.319], [2.066, 2.847, 7.385], [8.322, 10.382, 7.42], [4.25, 5.919, 9.263], [6.068, 1.535, 9.277], [6.4, 7.417, 9.325], [0.264, 5.905, 9.361], [2.248, 7.548, 9.506], [4.197, 11.564, 9.526], [2.064, 1.321, 9.527], [8.178, 0.08, 9.548], [5.193, 3.472, 10.673], [6.338, 6.17, 11.477], [5.011, 10.164, 11.909], [1.415, 1.976, 11.957], [1.133, 5.069, 12.002], [2.18, 8.405, 12.016], [7.921, 11.627, 12.394], [6.026, 0.867, 12.594], [4.239, 6.471, 12.657], [6.942, 4.052, 12.674], [2.757, 11.491, 12.687], [3.727, 3.072, 12.708], [7.736, 7.699, 12.708], [4.965, 4.56, 14.446], [5.711, 7.787, 14.46], [4.21, 1.271, 14.488], [7.24, 2.357, 14.534], [7.968, 5.64, 14.556], [1.944, 3.485, 14.556], [1.164, 0.241, 14.583], [3.421, 9.919, 14.596], [2.669, 6.693, 14.595], [6.488, 10.984, 14.604], [0.406, 8.841, 14.645], [5.461, 2.738, 15.721], [6.198, 6.001, 15.725], [2.411, 1.681, 15.733], [3.165, 4.898, 15.734], [3.914, 8.098, 15.754], [0.132, 3.819, 15.749], [4.684, 11.312, 15.768], [6.966, 9.182, 15.777], [1.655, 10.281, 15.792], [0.875, 7.066, 15.791], [7.709, 0.581, 15.799], [6.706, 4.186, 17.166], [3.686, 3.11, 17.169], [4.439, 6.329, 17.177], [0.64, 2.047, 17.194], [7.459, 7.407, 17.2], [5.949, 0.967, 17.199], [5.19, 9.539, 17.204], [1.392, 5.256, 17.198], [2.923, 11.707, 17.208], [2.164, 8.476, 17.225], [8.232, 10.632, 17.236], [4.914, 4.533, 18.488], [1.884, 3.462, 18.495], [7.19, 2.394, 18.494], [5.665, 7.751, 18.504], [2.638, 6.677, 18.503], [7.946, 5.604, 18.496], [6.426, 10.975, 18.511], [3.397, 9.903, 18.512], [0.359, 8.826, 18.516], [4.154, 1.32, 18.5], [1.121, 0.246, 18.511], [3.891, 8.11, 19.884], [0.853, 7.037, 19.879], [6.166, 5.963, 19.874], [4.649, 11.335, 19.879], [1.616, 10.261, 19.889], [6.925, 9.185, 19.883], [5.41, 2.751, 19.87], [2.374, 1.678, 19.875], [7.686, 0.605, 19.88], [3.133, 4.892, 19.87], [0.094, 3.821, 19.87], [4.377, 6.317, 21.223], [1.341, 5.245, 21.22], [6.655, 4.173, 21.22], [5.135, 9.537, 21.225], [2.098, 8.463, 21.224], [7.411, 7.389, 21.224], [5.896, 0.955, 21.22], [2.858, 11.688, 21.222], [8.17, 10.612, 21.223], [3.62, 3.102, 21.219], [0.582, 2.028, 21.22], [3.345, 9.893, 22.572], [0.309, 8.819, 22.572], [5.624, 7.749, 22.577], [4.106, 1.31, 22.56], [1.07, 0.234, 22.57], [6.383, 10.967, 22.566], [4.868, 4.529, 22.571], [1.829, 3.458, 22.564], [7.143, 2.384, 22.569], [2.587, 6.673, 22.571], [7.902, 5.604, 22.573], [3.835, 8.099, 23.941], [0.801, 7.026, 23.953], [6.125, 5.96, 23.953], [4.598, 11.32, 23.926], [1.555, 10.243, 23.936], [6.878, 9.171, 23.947], [5.361, 2.741, 23.935], [2.319, 1.666, 23.929], [7.638, 0.588, 23.935], [3.08, 4.886, 23.943], [0.052, 3.813, 23.946]]}, "structure_relaxed_in_r2scan": {"lattice_angstrom": [[8.349, 0.0, 0.0], [0.0, 11.807, 0.0], [-0.697, 1.106, 40.504]], "species": ["Hf", "Hf", "Hf", "Hf", "Hf", "Hf", "Hf", "Hf", "Hf", "Hf", "Hf", "C", "C", "C", "C", "C", "C", "C", "C", "C", "C", "C", "Hf", "Hf", "Hf", "Hf", "Hf", "Hf", "Hf", "Hf", "Hf", "Hf", "Hf", "P", "P", "P", "P", "P", "P", "P", "In", "Hf", "In", "In", "In", "In", "P", "P", "In", "P", "In", "In", "In", "P", "In", "In", "In", "In", "P", "P", "P", "P", "In", "In", "In", "In", "P", "P", "P", "P", "In", "In", "In", "In", "P", "P", "P", "P", "In", "In", "In", "In", "P", "P", "P", "P", "In", "In", "In", "In", "P", "P", "P", "P", "In", "In", "In", "In", "P", "P", "P", "P", "In", "P", "In", "P", "In", "P", "In", "P", "In", "P", "P", "In", "P", "In", "P", "In", "In", "Hf", "In", "In", "In", "In", "P", "P", "P", "P", "P", "P", "P", "Hf", "Hf", "Hf", "Hf", "Hf", "Hf", "Hf", "Hf", "Hf", "Hf", "Hf", "C", "C", "C", "C", "C", "C", "C", "C", "C", "C", "C", "Hf", "Hf", "Hf", "Hf", "Hf", "Hf", "Hf", "Hf", "Hf", "Hf", "Hf", "C", "C", "C", "C", "C", "C", "C", "C", "C", "C", "C", "Hf", "Hf", "Hf", "Hf", "Hf", "Hf", "Hf", "Hf", "Hf", "Hf", "Hf", "C", "C", "C", "C", "C", "C", "C", "C", "C", "C", "C", "Hf", "Hf", "Hf", "Hf", "Hf", "Hf", "Hf", "Hf", "Hf", "Hf", "Hf", "C", "C", "C", "C", "C", "C", "C", "C", "C", "C", "C"], "cartesian_positions_angstrom": [[4.278, 1.971, -15.302], [6.552, 11.63, -15.301], [5.058, 5.203, -15.293], [1.247, 0.908, -15.288], [2.766, 7.354, -15.305], [0.482, 9.498, -15.292], [3.537, 10.576, -15.288], [1.996, 4.117, -15.276], [7.334, 3.056, -15.273], [5.812, 8.43, -15.281], [8.079, 6.27, -15.27], [4.027, 8.791, -13.896], [4.794, 0.158, -13.886], [7.036, 9.861, -13.876], [5.569, 3.411, -13.852], [1.746, 10.912, -13.862], [7.845, 1.277, -13.876], [3.28, 5.547, -13.807], [6.323, 6.657, -13.846], [2.528, 2.352, -13.798], [0.248, 4.498, -13.787], [1.015, 7.73, -13.791], [6.042, 1.617, -12.719], [4.534, 7.003, -12.715], [3.777, 3.766, -12.656], [2.285, 9.146, -12.691], [8.3, 11.285, -12.674], [2.982, 0.53, -12.622], [1.454, 5.879, -12.592], [7.555, 8.091, -12.594], [6.802, 4.865, -12.565], [5.289, 10.235, -12.551], [0.72, 2.644, -12.524], [1.194, 0.635, -10.769], [7.019, 3.024, -10.756], [2.177, 4.206, -10.732], [3.852, 8.417, -10.719], [4.617, 0.653, -10.696], [7.922, 6.345, -10.697], [7.246, 9.859, -10.606], [4.798, 5.397, -10.132], [7.09, 0.54, -9.873], [1.224, 8.307, -9.836], [4.216, 2.698, -8.938], [0.548, 3.422, -8.856], [5.321, 9.374, -8.836], [6.25, 1.629, -7.488], [1.931, 7.43, -7.43], [0.184, 11.605, -7.436], [2.215, 1.611, -7.441], [8.258, 5.833, -7.401], [4.352, 11.636, -7.389], [4.106, 5.935, -7.371], [6.199, 7.435, -7.32], [2.087, 2.952, -5.218], [2.087, 8.855, -5.218], [6.262, 2.952, -5.218], [6.262, 8.855, -5.218], [0.0, 10.331, -5.218], [0.0, 4.428, -5.218], [4.174, 10.331, -5.218], [4.174, 4.428, -5.218], [4.174, 5.904, -3.131], [4.174, 0.0, -3.131], [0.0, 5.904, -3.131], [0.0, 0.0, -3.131], [2.087, 1.476, -3.131], [2.087, 7.38, -3.131], [6.262, 1.476, -3.131], [6.262, 7.38, -3.131], [6.262, 8.855, -1.044], [6.262, 2.952, -1.044], [2.087, 8.855, -1.044], [2.087, 2.952, -1.044], [4.174, 4.428, -1.044], [4.174, 10.331, -1.044], [0.0, 4.428, -1.044], [0.0, 10.331, -1.044], [0.0, 0.0, 1.044], [0.0, 5.904, 1.044], [4.174, 0.0, 1.044], [4.174, 5.904, 1.044], [6.262, 7.38, 1.044], [6.262, 1.476, 1.044], [2.087, 7.38, 1.044], [2.087, 1.476, 1.044], [2.087, 2.952, 3.131], [2.087, 8.855, 3.131], [6.262, 2.952, 3.131], [6.262, 8.855, 3.131], [0.0, 10.331, 3.131], [0.0, 4.428, 3.131], [4.174, 10.331, 3.131], [4.174, 4.428, 3.131], [4.174, 5.904, 5.218], [4.174, 0.0, 5.218], [0.0, 5.904, 5.218], [0.0, 0.0, 5.218], [2.087, 1.476, 5.218], [2.087, 7.38, 5.218], [6.262, 1.476, 5.218], [6.262, 7.38, 5.218], [6.264, 2.979, 7.247], [4.113, 4.384, 7.236], [6.25, 8.902, 7.252], [4.172, 10.366, 7.319], [2.093, 8.914, 7.317], [0.044, 4.419, 7.314], [2.05, 2.845, 7.393], [8.32, 10.376, 7.405], [4.257, 5.932, 9.25], [6.093, 1.541, 9.325], [6.395, 7.413, 9.311], [0.264, 5.902, 9.376], [2.247, 7.557, 9.508], [4.234, 11.559, 9.621], [2.078, 1.332, 9.544], [8.2, 0.075, 9.534], [5.145, 3.497, 10.642], [6.352, 6.17, 11.488], [5.118, 10.016, 11.912], [1.417, 1.93, 11.978], [1.164, 5.096, 12.011], [2.148, 8.414, 12.021], [7.901, 11.464, 12.424], [6.024, 0.831, 12.614], [4.263, 6.494, 12.665], [6.949, 4.058, 12.666], [2.695, 11.343, 12.62], [3.738, 3.043, 12.692], [7.751, 7.698, 12.7], [4.954, 4.546, 14.451], [5.72, 7.762, 14.475], [4.202, 1.259, 14.488], [7.223, 2.348, 14.512], [7.956, 5.622, 14.556], [1.934, 3.448, 14.542], [1.15, 0.221, 14.558], [3.425, 9.896, 14.589], [2.67, 6.693, 14.572], [6.475, 10.969, 14.609], [0.406, 8.828, 14.635], [5.444, 2.712, 15.73], [6.2, 5.981, 15.738], [2.399, 1.67, 15.749], [3.152, 4.881, 15.726], [3.914, 8.075, 15.76], [0.12, 3.813, 15.731], [4.67, 11.295, 15.769], [6.976, 9.168, 15.776], [1.667, 10.283, 15.782], [0.866, 7.059, 15.788], [7.701, 0.558, 15.78], [6.694, 4.167, 17.175], [3.679, 3.096, 17.17], [4.435, 6.315, 17.182], [0.641, 2.03, 17.196], [7.456, 7.384, 17.211], [5.946, 0.966, 17.2], [5.178, 9.528, 17.208], [1.391, 5.237, 17.193], [2.913, 11.695, 17.209], [2.159, 8.453, 17.225], [8.222, 10.615, 17.234], [4.91, 4.52, 18.474], [1.878, 3.448, 18.491], [7.191, 2.381, 18.486], [5.669, 7.741, 18.491], [2.636, 6.667, 18.496], [7.947, 5.592, 18.489], [6.431, 10.962, 18.502], [3.397, 9.891, 18.512], [0.359, 8.818, 18.509], [4.154, 1.302, 18.488], [1.117, 0.235, 18.499], [3.894, 8.099, 19.875], [0.86, 7.024, 19.872], [6.17, 5.952, 19.869], [4.654, 11.324, 19.868], [1.621, 10.248, 19.877], [6.931, 9.176, 19.874], [5.415, 2.739, 19.866], [2.378, 1.669, 19.867], [7.691, 0.594, 19.875], [3.136, 4.879, 19.862], [0.098, 3.81, 19.861], [4.389, 6.31, 21.209], [1.354, 5.238, 21.208], [6.665, 4.166, 21.205], [5.146, 9.53, 21.212], [2.108, 8.454, 21.206], [7.423, 7.38, 21.21], [5.905, 0.948, 21.206], [2.868, 11.68, 21.21], [8.181, 10.606, 21.21], [3.63, 3.094, 21.205], [0.593, 2.018, 21.205], [3.363, 9.89, 22.549], [0.325, 8.813, 22.549], [5.64, 7.739, 22.548], [4.123, 1.301, 22.539], [1.085, 0.228, 22.546], [6.397, 10.959, 22.542], [4.879, 4.518, 22.549], [1.841, 3.447, 22.543], [7.156, 2.376, 22.549], [2.602, 6.665, 22.551], [7.916, 5.593, 22.549], [3.858, 8.094, 23.917], [0.829, 7.022, 23.935], [6.146, 5.958, 23.933], [4.618, 11.32, 23.902], [1.579, 10.236, 23.913], [6.904, 9.168, 23.927], [5.381, 2.74, 23.914], [2.344, 1.666, 23.918], [7.66, 0.586, 23.92], [3.102, 4.88, 23.928], [0.074, 3.814, 23.928]]}}, {"contact_face": "(111)", "contact_strains_percent": [3.9, -4.6], "area_angstrom2": 73.9, "formula": "C40Hf48In40P42", "electron_barrier_eV": 0.31, "hole_barrier_eV": 1.02, "interface_energy_J_per_m2": 0.53, "rough_electron_barriers_at_the_semiconductors_upper_and_lower_faces_from_the_field_in_its_middle_eV": [0.14, 0.49], "k_mesh": [4, 2, 1], "largest_force_eV_per_angstrom": 0.078, "relaxation_settled": true, "thickest_mixed_layer_angstrom": 0.0, "contact_atoms": 88, "contact_atoms_over_3.6_angstrom_from_the_semiconductors": 61, "structure_from_the_learned_potential": {"lattice_angstrom": [[0.0, 5.904, 0.0], [-12.523, 0.0, 0.0], [-2.688, -2.607, 43.159]], "species": ["Hf", "Hf", "Hf", "Hf", "Hf", "Hf", "Hf", "Hf", "C", "C", "C", "C", "C", "C", "C", "C", "Hf", "Hf", "Hf", "Hf", "Hf", "Hf", "Hf", "Hf", "P", "P", "P", "P", "In", "In", "In", "In", "In", "In", "P", "P", "P", "In", "P", "P", "In", "In", "In", "P", "In", "In", "In", "P", "P", "P", "In", "In", "In", "P", "P", "P", "In", "In", "In", "P", "P", "P", "In", "In", "In", "P", "P", "P", "In", "In", "In", "P", "P", "P", "In", "In", "In", "P", "P", "P", "P", "In", "P", "In", "P", "In", "In", "In", "P", "In", "P", "P", "P", "P", "P", "In", "In", "In", "In", "In", "In", "P", "P", "P", "P", "P", "Hf", "Hf", "Hf", "Hf", "Hf", "Hf", "Hf", "Hf", "C", "C", "C", "C", "C", "C", "C", "C", "Hf", "Hf", "Hf", "Hf", "Hf", "Hf", "Hf", "Hf", "C", "C", "C", "C", "C", "C", "C", "C", "Hf", "Hf", "Hf", "Hf", "Hf", "Hf", "Hf", "Hf", "C", "C", "C", "C", "C", "C", "C", "C", "Hf", "Hf", "Hf", "Hf", "Hf", "Hf", "Hf", "Hf", "C", "C", "C", "C", "C", "C", "C", "C"], "cartesian_positions_angstrom": [[-5.636, 1.973, -16.644], [-8.782, 1.958, -16.641], [-7.212, 4.917, -16.642], [-2.514, 1.975, -16.616], [-10.347, 4.918, -16.617], [-11.909, 1.951, -16.609], [-4.069, 4.927, -16.61], [-0.951, 4.92, -16.585], [-7.193, 2.926, -15.228], [-10.34, 2.917, -15.202], [-8.768, 5.87, -15.204], [-5.634, 5.888, -15.196], [-0.975, 2.93, -15.165], [-11.92, 5.881, -15.164], [-4.083, 2.962, -15.162], [-2.516, 5.881, -15.134], [-7.225, 1.017, -14.069], [-5.677, 3.974, -14.06], [-8.796, 3.88, -14.018], [-4.076, 1.027, -14.008], [-11.868, 3.88, -13.985], [-0.952, 1.042, -13.964], [-2.514, 3.922, -13.945], [-10.332, 0.929, -13.942], [-10.316, 4.86, -12.184], [-8.623, 1.994, -12.1], [-11.899, 1.991, -12.062], [-2.63, 2.047, -12.024], [-5.701, 2.038, -11.694], [-4.29, 5.172, -11.601], [-0.419, 5.371, -11.55], [-7.691, 5.295, -11.544], [-10.408, 2.948, -9.848], [-2.156, 2.85, -9.501], [-0.072, 4.333, -9.316], [-8.259, 4.38, -9.27], [-4.135, 4.436, -9.226], [-6.2, 2.903, -9.161], [-10.455, 1.566, -7.48], [-2.043, 1.477, -7.339], [-12.479, 5.911, -7.31], [-8.432, 0.036, -7.284], [-4.114, 0.055, -7.224], [-6.265, 1.385, -7.179], [-10.436, 2.952, -5.218], [-6.262, 2.952, -5.218], [-2.087, 2.952, -5.218], [0.0, 4.428, -5.218], [-8.349, 4.428, -5.218], [-4.174, 4.428, -5.218], [-8.349, 0.0, -3.131], [-4.174, 0.0, -3.131], [0.0, 0.0, -3.131], [-10.436, 1.476, -3.131], [-6.262, 1.476, -3.131], [-2.087, 1.476, -3.131], [-6.262, 2.952, -1.044], [-2.087, 2.952, -1.044], [-10.436, 2.952, -1.044], [-8.349, 4.428, -1.044], [-4.174, 4.428, -1.044], [0.0, 4.428, -1.044], [-4.174, 0.0, 1.044], [0.0, 0.0, 1.044], [-8.349, 0.0, 1.044], [-6.262, 1.476, 1.044], [-2.087, 1.476, 1.044], [-10.436, 1.476, 1.044], [-2.087, 2.952, 3.131], [-10.436, 2.952, 3.131], [-6.262, 2.952, 3.131], [-4.174, 4.428, 3.131], [0.0, 4.428, 3.131], [-8.349, 4.428, 3.131], [0.0, 0.0, 5.218], [-8.349, 0.0, 5.218], [-4.174, 0.0, 5.218], [-2.087, 1.476, 5.218], [-10.436, 1.476, 5.218], [-6.262, 1.476, 5.218], [-8.354, 4.364, 7.236], [-10.482, 2.958, 7.296], [-4.147, 4.418, 7.293], [-6.233, 2.956, 7.301], [-0.039, 4.429, 7.312], [-2.091, 2.894, 7.384], [-8.336, 0.012, 9.213], [-4.151, 0.016, 9.35], [-10.44, 1.401, 9.343], [-0.067, 0.019, 9.388], [-6.266, 1.444, 9.376], [-2.11, 1.523, 9.602], [-8.332, 4.441, 11.254], [-12.468, 4.27, 11.319], [-4.284, 4.355, 11.334], [-10.333, 2.89, 11.374], [-6.335, 2.858, 11.492], [-2.143, 2.944, 11.934], [-4.793, 5.497, 13.49], [-8.326, 5.444, 13.527], [-11.921, 5.189, 13.559], [-10.236, 2.06, 13.893], [-6.938, 2.098, 13.938], [-0.042, 1.946, 13.964], [-3.624, 2.094, 14.022], [-2.057, 5.105, 14.177], [-5.204, 3.167, 15.85], [-8.364, 3.191, 15.854], [-2.062, 3.199, 15.895], [-6.744, 0.277, 15.918], [-9.956, 0.264, 15.955], [-3.564, 0.267, 15.979], [-11.471, 3.189, 16.008], [-0.543, 0.234, 16.028], [-6.784, 4.202, 17.044], [-8.346, 1.261, 17.063], [-5.21, 1.274, 17.093], [-9.895, 4.221, 17.101], [-3.639, 4.167, 17.109], [-0.505, 4.181, 17.17], [-11.456, 1.257, 17.175], [-2.062, 1.246, 17.177], [-6.772, 2.231, 18.52], [-8.33, 5.169, 18.528], [-5.206, 5.155, 18.533], [-3.643, 2.227, 18.55], [-9.89, 2.222, 18.565], [-0.508, 2.219, 18.592], [-11.46, 5.166, 18.59], [-2.076, 5.14, 18.594], [-0.508, 0.264, 19.869], [-11.455, 3.226, 19.865], [-3.649, 0.268, 19.844], [-2.08, 3.221, 19.867], [-6.768, 0.281, 19.82], [-5.213, 3.233, 19.831], [-9.889, 0.279, 19.844], [-8.327, 3.239, 19.828], [-3.645, 4.214, 21.221], [-2.078, 1.256, 21.222], [-6.767, 4.223, 21.202], [-5.206, 1.265, 21.201], [-9.89, 4.219, 21.215], [-8.326, 1.268, 21.203], [-0.505, 4.21, 21.233], [-11.46, 1.262, 21.223], [-2.078, 5.208, 22.556], [-0.51, 2.256, 22.554], [-5.205, 5.216, 22.546], [-3.643, 2.258, 22.55], [-8.328, 5.221, 22.541], [-6.765, 2.266, 22.539], [-11.463, 5.213, 22.551], [-9.894, 2.264, 22.544], [-5.202, 3.263, 23.886], [-3.64, 0.311, 23.89], [-8.326, 3.266, 23.876], [-6.763, 0.318, 23.876], [-11.463, 3.261, 23.879], [-9.894, 0.315, 23.875], [-2.078, 3.256, 23.891], [-0.511, 0.309, 23.886], [-3.644, 4.246, 25.261], [-2.08, 1.292, 25.26], [-6.761, 4.251, 25.248], [-5.202, 1.297, 25.259], [-9.893, 4.252, 25.236], [-8.324, 1.303, 25.241], [-0.513, 4.242, 25.248], [-11.467, 1.296, 25.241]]}, "structure_relaxed_in_r2scan": {"lattice_angstrom": [[0.0, 5.904, 0.0], [-12.523, 0.0, 0.0], [-2.681, -2.625, 43.154]], "species": ["Hf", "Hf", "Hf", "Hf", "Hf", "Hf", "Hf", "Hf", "C", "C", "C", "C", "C", "C", "C", "C", "Hf", "Hf", "Hf", "Hf", "Hf", "Hf", "Hf", "Hf", "P", "P", "P", "P", "In", "In", "In", "In", "In", "In", "P", "P", "P", "In", "P", "P", "In", "In", "In", "P", "In", "In", "In", "P", "P", "P", "In", "In", "In", "P", "P", "P", "In", "In", "In", "P", "P", "P", "In", "In", "In", "P", "P", "P", "In", "In", "In", "P", "P", "P", "In", "In", "In", "P", "P", "P", "P", "In", "P", "In", "P", "In", "In", "In", "P", "In", "P", "P", "P", "P", "P", "In", "In", "In", "In", "In", "In", "P", "P", "P", "P", "P", "Hf", "Hf", "Hf", "Hf", "Hf", "Hf", "Hf", "Hf", "C", "C", "C", "C", "C", "C", "C", "C", "Hf", "Hf", "Hf", "Hf", "Hf", "Hf", "Hf", "Hf", "C", "C", "C", "C", "C", "C", "C", "C", "Hf", "Hf", "Hf", "Hf", "Hf", "Hf", "Hf", "Hf", "C", "C", "C", "C", "C", "C", "C", "C", "Hf", "Hf", "Hf", "Hf", "Hf", "Hf", "Hf", "Hf", "C", "C", "C", "C", "C", "C", "C", "C"], "cartesian_positions_angstrom": [[-5.649, 1.975, -16.66], [-8.791, 1.943, -16.652], [-7.221, 4.918, -16.66], [-2.516, 1.963, -16.631], [-10.353, 4.901, -16.637], [-11.912, 1.938, -16.624], [-4.075, 4.932, -16.635], [-0.957, 4.915, -16.617], [-7.203, 2.913, -15.228], [-10.35, 2.901, -15.208], [-8.775, 5.864, -15.21], [-5.636, 5.872, -15.196], [-0.981, 2.915, -15.169], [-11.919, 5.873, -15.174], [-4.085, 2.96, -15.162], [-2.526, 5.881, -15.157], [-7.222, 0.996, -14.061], [-5.688, 3.968, -14.057], [-8.798, 3.868, -14.034], [-4.084, 1.018, -14.011], [-11.886, 3.871, -14.007], [-0.962, 1.023, -13.961], [-2.518, 3.916, -13.975], [-10.344, 0.893, -13.946], [-10.332, 4.815, -12.189], [-8.578, 1.986, -12.078], [-11.926, 1.999, -12.066], [-2.686, 2.028, -12.005], [-5.672, 2.063, -11.682], [-4.285, 5.167, -11.601], [-0.47, 5.364, -11.548], [-7.659, 5.262, -11.564], [-10.394, 2.969, -9.865], [-2.159, 2.867, -9.468], [-0.066, 4.329, -9.314], [-8.247, 4.381, -9.274], [-4.134, 4.447, -9.208], [-6.186, 2.893, -9.151], [-10.448, 1.578, -7.486], [-2.037, 1.481, -7.317], [-12.471, 5.916, -7.313], [-8.429, 0.038, -7.29], [-4.105, 0.062, -7.219], [-6.26, 1.383, -7.167], [-10.436, 2.952, -5.218], [-6.262, 2.952, -5.218], [-2.087, 2.952, -5.218], [0.0, 4.428, -5.218], [-8.349, 4.428, -5.218], [-4.174, 4.428, -5.218], [-8.349, 0.0, -3.131], [-4.174, 0.0, -3.131], [0.0, 0.0, -3.131], [-10.436, 1.476, -3.131], [-6.262, 1.476, -3.131], [-2.087, 1.476, -3.131], [-6.262, 2.952, -1.044], [-2.087, 2.952, -1.044], [-10.436, 2.952, -1.044], [-8.349, 4.428, -1.044], [-4.174, 4.428, -1.044], [0.0, 4.428, -1.044], [-4.174, 0.0, 1.044], [0.0, 0.0, 1.044], [-8.349, 0.0, 1.044], [-6.262, 1.476, 1.044], [-2.087, 1.476, 1.044], [-10.436, 1.476, 1.044], [-2.087, 2.952, 3.131], [-10.436, 2.952, 3.131], [-6.262, 2.952, 3.131], [-4.174, 4.428, 3.131], [0.0, 4.428, 3.131], [-8.349, 4.428, 3.131], [0.0, 0.0, 5.218], [-8.349, 0.0, 5.218], [-4.174, 0.0, 5.218], [-2.087, 1.476, 5.218], [-10.436, 1.476, 5.218], [-6.262, 1.476, 5.218], [-8.353, 4.365, 7.236], [-10.482, 2.962, 7.294], [-4.147, 4.426, 7.298], [-6.229, 2.959, 7.299], [-0.04, 4.433, 7.31], [-2.09, 2.894, 7.391], [-8.336, 0.006, 9.215], [-4.142, 0.024, 9.357], [-10.439, 1.398, 9.33], [-0.069, 0.023, 9.386], [-6.267, 1.437, 9.362], [-2.106, 1.543, 9.622], [-8.35, 4.433, 11.265], [-12.462, 4.273, 11.316], [-4.291, 4.347, 11.327], [-10.35, 2.88, 11.361], [-6.349, 2.858, 11.467], [-2.141, 2.985, 11.976], [-4.817, 5.423, 13.508], [-8.301, 5.33, 13.573], [-11.886, 5.213, 13.55], [-10.184, 2.094, 13.914], [-6.919, 2.124, 13.939], [-0.066, 1.987, 13.978], [-3.701, 2.078, 14.003], [-2.051, 5.115, 14.157], [-5.208, 3.188, 15.879], [-8.35, 3.192, 15.876], [-2.07, 3.225, 15.91], [-6.731, 0.281, 15.916], [-9.949, 0.278, 15.952], [-3.577, 0.275, 15.986], [-11.466, 3.212, 15.999], [-0.539, 0.25, 16.024], [-6.785, 4.209, 17.07], [-8.341, 1.264, 17.064], [-5.21, 1.29, 17.11], [-9.895, 4.23, 17.11], [-3.629, 4.184, 17.124], [-0.507, 4.192, 17.17], [-11.448, 1.273, 17.172], [-2.061, 1.259, 17.168], [-6.762, 2.235, 18.546], [-8.324, 5.181, 18.543], [-5.2, 5.17, 18.549], [-3.642, 2.238, 18.564], [-9.891, 2.231, 18.582], [-0.51, 2.232, 18.598], [-11.463, 5.178, 18.601], [-2.079, 5.157, 18.598], [-0.505, 0.274, 19.868], [-11.455, 3.231, 19.859], [-3.644, 0.275, 19.854], [-2.075, 3.232, 19.862], [-6.767, 0.288, 19.83], [-5.208, 3.232, 19.838], [-9.89, 0.282, 19.848], [-8.327, 3.241, 19.83], [-3.642, 4.212, 21.221], [-2.076, 1.258, 21.223], [-6.764, 4.219, 21.204], [-5.201, 1.261, 21.206], [-9.89, 4.22, 21.216], [-8.325, 1.263, 21.206], [-0.508, 4.213, 21.232], [-11.462, 1.263, 21.223], [-2.075, 5.203, 22.553], [-0.506, 2.253, 22.551], [-5.203, 5.208, 22.544], [-3.641, 2.256, 22.548], [-8.327, 5.213, 22.538], [-6.766, 2.263, 22.536], [-11.461, 5.205, 22.547], [-9.892, 2.26, 22.54], [-5.199, 3.254, 23.87], [-3.637, 0.298, 23.879], [-8.326, 3.255, 23.861], [-6.762, 0.307, 23.868], [-11.464, 3.251, 23.866], [-9.895, 0.306, 23.864], [-2.076, 3.248, 23.878], [-0.51, 0.298, 23.876], [-3.642, 4.231, 25.247], [-2.077, 1.272, 25.251], [-6.762, 4.236, 25.242], [-5.201, 1.283, 25.25], [-9.891, 4.234, 25.23], [-8.326, 1.282, 25.232], [-0.51, 4.224, 25.241], [-11.463, 1.278, 25.234]]}}], "notes_on_the_results": {"notes": ["in cell 2 the two interfaces together are rich in the semiconductor's anions, as the search could choose among a face's endings and add atoms; a real contact with fewer to draw on could have another barrier", "at electron barriers under 0.09 eV the Fermi level is inside r²SCAN's own conduction band, whose electrons may hold the barrier up", "the search could add or remove atoms at the chemical potentials given, as if from a reservoir, and the interface energy includes what that gained; had the two crystals been their only source, with pure elements left over, the same cells would give 1.72 J/m², or less if those elements reacted in turn"]}, "run_times": ["structure search with the learned potential PET-MAD, 6 runs (99 to 219 atoms): 407 to 1,104 s each on 16 vCPUs (AMD EPYC, Intel Xeon).", "r²SCAN relaxation in our DFT code, 3 runs (170 to 219 atoms): 353 to 1,027 s each on 16 vCPUs (AMD EPYC, Intel Xeon).", "r²SCAN single point in our DFT code (206 atoms): 779 s on 60 vCPUs (Intel Xeon).", "r²SCAN single point in our DFT code (219 atoms): 349 s on 60 vCPUs (Intel Xeon).", "r²SCAN single point in our DFT code (170 atoms): 343 s on 16 vCPUs (AMD EPYC)."]}